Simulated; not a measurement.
{"formula": "MgTiO3", "space_group": "R-3", "property": "barrier to an ion's migration", "of": {"ion": "O", "charge": -2, "mechanism": "vacancy", "path": "the easiest that leads in all three directions"}, "method": {"name": "r²SCAN in a supercell, on paths from nudged elastic bands in the learned potential PET-MAD", "program": "The DFT code, with UPET 0.3.1 and ASE 3.30 for the paths", "known_error": "For doubly charged ions in crystals without moments we have compared only four barriers with measurements, which plain r²SCAN missed by 0.1 to 0.3 eV, three of them too low."}, "notes": ["The barrier is the least energy, above the lowest form of one isolated vacancy, at which the hops that were found join into one network in three directions. The energy to make the vacancy, its binding to other defects, and zero-point motion are left out.", "The supercell has 80 atoms and repeats every 10.1 Å, with the crystal's lattice held. The vacancy is made by removing O²⁻, against a uniform background charge, so no polaron goes with it.", "The potential's own values come from structures that the learned potential PET-MAD relaxed and DFT didn't. The potential was trained on r²SCAN, and has no notion of charge.", "Fixed settings of the search for hops, unless a run says otherwise: BFGS relaxes the defect's forms to 0.015 eV/Å or for 150 steps, whichever comes first. A band starts with 5 to 9 images between its ends, and has springs of 1 eV/Å² and the improved tangent. FIRE moves it to 0.3 eV/Å or for 25 steps, and then, with its top image climbing and looser limits for the others, to 0.04 eV/Å or for 80 steps. A band that passes a resting place is split there. A top image that hasn't settled is then moved on its own, by BFGS. A hop is given up if its ends relax to other places, if over 0.12 eV/Å is left on its top image, or if an atom jumps over 2.2 Å between images. In a larger cell BFGS relaxes each form and saddle to 0.01 eV/Å or for 110 steps, with a saddle kept from moving along its band. Any band still running 120 minutes into the search is stopped, and so is any relaxation at 180 minutes.", "Fixed settings of DFT's correction of a hop: it takes up to 10 quasi-Newton steps, which start from the potential's force constants and move no atom over 0.2 Å. They end once the next is predicted to change the energy by under 0.02 eV, or 0.06 after the last that is allowed, and that change is added. A saddle whose first forces reach 0.15 eV/Å (rms) is also tested by a step off it.", "The remaining notes are on the crystal's structure and ground state.", "In a wide-gap oxide of Ti, V, Nb, Ta, Mo or W, the gap in r²SCAN is typically 0 to 15% below the measured edge of absorption, by our tests."], "caution": "Some of these results are doubtful; see the notes after them.", "structure": {"cell": {"a": 5.054, "c": 13.879}, "sites": [["Mg", "6c", 0, 0, 0.1454], ["Ti", "6c", 0, 0, 0.356], ["O", "18f", 0.0177, 0.3717, 0.92]], "relaxed_in": "r²SCAN", "starting_structure": "a measured one from the Crystallography Open Database"}, "values": {"barrier_in_all_three_directions_eV": 1.35, "hops_calculated_in_DFT": [{"between": "two O sites", "length_Å": 2.94, "saddle_above_the_lowest_form_eV": 1.35}], "neighbours_of_the_moving_ion": {"at_the_limiting_saddle": "1 Mg at 1.99 Å and 2 Ti at 2.07 to 2.25 Å", "nearest_other_atom_there": "Mg at 2.39 Å", "nearest_Mg_there_had_they_not_moved": "1.88 Å", "nearest_Mg_when_it_is_on_its_lattice_site": "2 at 2.05 to 2.15 Å"}, "by_the_learned_potential_alone": {"barrier_in_all_three_directions_without_size_correction_eV": 1.42, "energies_along_the_limiting_hop_without_size_correction_eV": [0.0, 0.43, 1.08, 1.42, 1.11, 0.45, 0.01], "limiting_hop_bows_by_Å": 0.4}}, "ground_state": {"method": "r²SCAN", "program": "dft", "energy_above_hull_meV_per_atom": 0, "magnetic_order": "none"}, "notes_on_the_results": {"notes": ["The path also needs 1 other kind of hop, with a lower saddle, which this calculation left to the potential.", "The barrier isn't corrected for the strain between the defect and its periodic copies, which is often worth 0.1 eV. The potential's correction, from a cell of 320 atoms (14.9 Å), wasn't applied, since its energies, on structures that it relaxed and DFT didn't, shift there against each other by up to 0.28 eV, which for an anion's vacancy may come from a change of its charge in the potential, and not from strain. By a sum over point charges, the charge's interaction with its copies makes the barrier too high by about 0.5 eV divided by the static permittivity, which wasn't calculated.", "On the potential's vacancy and saddle, r²SCAN found forces of 0.22 eV/Å (rms). Relaxing them in r²SCAN moved atoms by up to 0.11 Å. That took 2 steps for the vacancy and 2 steps for the saddle.", "The easiest path, which crosses the crystal in the ab plane, takes 0.77 eV, by a calculation that rests partly on structures which only the potential relaxed.", "In the supercell the potential has 0.93 eV for the saddle that limits its own easiest path, and on the same structures, with no atom moved, a second potential, PET-OMat, has 0.90 eV.", "The search follows a limited number of forms and hops, and can miss a lower path. Of 10 candidate hops, 7 were followed to a saddle."]}, "run_times": {"this_property": ["The learned potential PET-MAD, relaxations and nudged elastic bands for a vacancy's hops (79 atoms, at least 7 paths, minima and saddles relaxed again with 319 atoms): 4.3 min on 16 vCPUs (AMD EPYC).", "The learned potential PET-MAD, finite-difference Hessian to precondition DFT's steps, 2 runs (79 atoms): 70 to 77 s each on 4 vCPUs (AMD EPYC).", "r²SCAN single point, 7 runs (79 atoms, 1 k-point, charged cell): 19 to 27 s each on 4 vCPUs (AMD EPYC), summing to 2.5 min.", "Together these used 89 vCPU-minutes."]}}